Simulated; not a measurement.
{"property": "adsorption energy", "adsorbate": "F", "adsorbate_name": "fluorine atom", "adsorbate_formula": "F", "surface": "a free monolayer of h-BN", "series": ["Adsorption of single atoms on a free monolayer of h-BN, changing the element", "Adsorption of the radicals CH3, NH2, OH and F on a free monolayer of h-BN, changing the element", "Adsorption of F on layered materials, changing the material"], "definition": "The energy of the slab with one adsorbate, less those of the relaxed clean slab and the free adsorbate, so that a negative one means binding. It has no zero-point, thermal or spin–orbit term.", "method": "Plane-wave PAW DFT, with a dipole correction and Gaussian smearing of 0.01 eV, extrapolated to none. r²SCAN+rVV10 relaxed the slabs at a cutoff of 570 eV with the Γ point. rev-vdW-DF2, RPBE-D3 and HSE06-D3 are self-consistent single points on those structures, at 510 eV. D3 is the dftd3 library's, with zero damping for RPBE and Becke–Johnson damping for HSE06. The free adsorbate is in a box, at Γ. The DFT code's cutoffs are the middle of a smooth edge, and its single points have its search for lower electronic states. Its runs with the adsorbate are spin-polarised, with the total moment held. This state may have a partly filled band, so it and the clean slab also had single points with a Γ-centred 3×3 mesh. Those move its energy in r²SCAN+rVV10 only by 0.00 eV, and the first mesh's values are kept.", "slab": "The sheet has the bulk crystal's lattice, and one atom is held so that it can't drift. Its cell has 25 B and 25 N, and one adsorbate on one side, which is 0.74 per nm².", "search": "The learned potential PET-MAD with D3 proposed poses from 64 starts and 8 further moves. DFT took a few steps in 1 trial, and went on to relax 1. The search didn't look for reactions with the surface or for sites beneath it, which may lie lower. Starts were put in contact, so a barrier may lie between the gas and a structure here.", "known_errors": "Against 9 measured energies of hydrocarbons, N₂ and CO on graphite or graphene, r²SCAN+rVV10 passed our check. It missed them by 0.01 eV on average (3% of their mean), and changes between like cases by 0.02 eV (7%). The other methods' errors in the energies were 6% in rev-vdW-DF2 and 6% in RPBE-D3. None of those adsorbates had F, so this case counts as unchecked. In 76 adsorptions of molecules on silicon and, less often, its oxide and nitride, mostly weak ones, the mean differences from our values corrected to CCSD(T) were 8% (0.05 eV) for r²SCAN+rVV10, 10% for rev-vdW-DF2, 12% for ωB97M-V, 15% for RPBE-D3 and 17% for HSE06-D3. In 70 random cases, two searches that were at least as thorough as this one differed by over 0.05 eV in five (by up to 1.2 eV, or about 50%), and in a sixth only one of them found a minimum with the molecule whole. So a lower structure is missed in a few per cent or more. In 25 cases, 1.3 to 2 times the area moved the energy by 0.02 eV on average (1%), and 0.19 at most. In 27 cases on nine crystalline faces, a slab half as thick again moved it by 0.01 eV on average (1%) and 0.08 at most, but on rutile TiO₂(110) the thickness moved it by up to 0.3 eV (12%).", "doubts": ["Some of these results are doubtful; see the notes after them."], "adsorption_energy_eV": {"r²SCAN+rVV10": -1.61, "rev-vdW-DF2": -1.96, "RPBE-D3": -1.67, "HSE06-D3": -1.17}, "the_same_from_half_of_F2_eV": {"r²SCAN+rVV10": -0.75, "rev-vdW-DF2": -0.78, "RPBE-D3": -0.69, "HSE06-D3": -0.39}, "in_r²SCAN+rVV10": {"geometry": {"about": "A bond here is a distance within 0.4 Å of the sum of two covalent radii, or 0.3 Å with H.", "binding": "It is bonded to 1 B of the surface.", "bonds_to_the_surface": {"adsorbate F to surface B (which had bonds to 3 N)": {"ang": [1.42], "bond_index_ICOBI": [0.74]}}, "height_of_its_lowest_F_over_the_outermost_B_and_N_ang": 2.05, "largest_move_in_the_slab_but_for_H_ang": {"B": 0.68}, "shortest_distance_to_its_periodic_images_ang": 12.5}, "parts_of_the_energy_eV": {"straining_the_slab": 1.77, "joining_the_two_in_those_shapes": -3.38}, "rVV10's_term_within_the_whole_eV": -0.06, "bader_charges_e": {"net_on_the_adsorbate's_atoms": -0.83, "at_its_closest_bonds_before_and_after": {"surface B (which had bonds to 3 N)": [2.31, 2.38]}}, "shift_of_the_vacuum_level_on_adsorption_eV": 0.45, "moments_muB": {"free_adsorbate": 1.0, "clean_slab": 0.0, "slab_with_the_adsorbate": 1.0, "of_which_on_the_adsorbate_by_hirshfeld": 0.04, "largest_on_an_atom_of_the_slab": {"N": 0.39}}, "vibrations": {"about": "Harmonic and unscaled. The slab is fixed but for atoms bonded to the adsorbate (unless 6.5 or more times as heavy as their partner), so some modes are partly the slab's. The zero-point change is with all of it fixed. The adsorbed list has only modes with over 12% of their kinetic energy on the adsorbate. Modes against the surface are rough, and those under 100 cm⁻¹ aren't listed.", "adsorbed_per_cm": [922], "change_of_zero_point_energy_on_adsorption_eV": 0.07}, "structure": {"about": "In Å, from the slab's nearest atom, with z along the outward normal.", "cell_ang": [[12.503, 0.0, 0.0], [-6.251, 10.828, 0.0], [0.0, 0.0, 17.0]], "adsorbate": ["F -0.14 -0.08 1.41"], "nearest_atoms_of_the_slab": ["B 0.00 0.00 0.00", "N -1.26 -0.73 -0.53", "N 0.00 1.46 -0.44", "N 1.26 -0.73 -0.44", "B -2.52 0.01 -0.62", "B -1.25 -2.18 -0.62", "B -1.24 2.16 -0.56", "B 1.25 -2.15 -0.56", "B 1.23 2.16 -0.55", "B 2.49 -0.01 -0.55", "N -2.51 1.44 -0.60", "N 0.00 -2.89 -0.60", "N 2.49 1.44 -0.56"]}}, "orbital_levels_from_the_vacuum_eV": {"about": "A thin slab's edges differ from a thick crystal's, and may be those of either face. An empty level within 1.2 eV of the vacuum is left out.", "r²SCAN+rVV10": {"clean_slab_over_the_whole_zone": {"highest_filled": -6.03}, "free_adsorbate": {"highest_filled": -10.74, "lowest_empty": -8.07}, "clean_slab_on_the_mesh": {"highest_filled": -6.44}, "with_the_adsorbate_on_the_mesh": {"highest_filled": -6.48, "lowest_empty": -6.34, "shares_of_those_on_the_adsorbate": [0.03, 0.04]}}, "HSE06": {"clean_slab_over_the_whole_zone": {"highest_filled": -6.57}, "free_adsorbate": {"highest_filled": -12.13, "lowest_empty": -7.11}, "clean_slab_on_the_mesh": {"highest_filled": -7.0}, "with_the_adsorbate_on_the_mesh": {"highest_filled": -7.03, "lowest_empty": -6.34, "shares_of_those_on_the_adsorbate": [0.02, 0.04]}}}, "notes_on_the_results": {"doubts": ["With the adsorbate the slab has little or no gap in r²SCAN+rVV10, so the energy may depend more than usual on the cell, the mesh and the functional."]}, "runs_below": "They are those on the slab with its adsorbate, and any that ran out of memory. The references' had like inputs, and are left out with their warnings. The first steps were stopped after six on purpose, which the DFT code can call a failure.", "run_times": ["search for poses with the learned potential PET-MAD-S 1.6.0 and D3 (51 atoms): 294 s on 16 vCPUs (AMD EPYC).", "r²SCAN+rVV10 first steps from several poses in the DFT code (51 atoms): 94 s on 8 vCPUs (AMD EPYC).", "r²SCAN+rVV10 relaxation (51 atoms): 114 s on 8 vCPUs (AMD EPYC).", "r²SCAN+rVV10 forces at displaced structures, for vibrations, in the DFT code, 2 runs (51 atoms): 280 to 397 s each on 8 vCPUs (AMD EPYC).", "r²SCAN+rVV10 single point, 2 runs (51 atoms): 110 to 368 s each on 8 vCPUs (AMD EPYC, Intel Xeon).", "rev-vdW-DF2 and RPBE single points (51 atoms): 53 s on 8 vCPUs (AMD EPYC).", "HSE06 single point (51 atoms): 16 s on one H200."]}